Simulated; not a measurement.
{"formula": "CsAg5Te3", "space_group": "P4_2/mnm", "property": "the band gap in LAK, TASK, mTASK or HLE17, semilocal stand-ins for a hybrid", "method": {"name": "a meta-GGA made for gaps, starting from the crystal as relaxed in r²SCAN+rVV10", "program": "VASP 6.6.1", "settings": {"functional": "HLE17"}, "run_in": "HLE17", "in_general": "Each meta-GGA is self-consistent on the ground state's structure and magnetic order, without spin–orbit coupling. Against measured gaps, our mean signed errors for s–p semiconductors and for insulators over 4.5 eV were: TASK +0.1 and −0.5 eV, mTASK +0.4 and +0.5, LAK −0.2 and −2.4, HLE17 −0.3 and −1.7, and r²SCAN −0.6 and −2.5. All were low for oxides with empty d shells, and TASK averaged −0.7 in oxides and fluorides. VASP gives the levels, and our own scripts find the band edges. Any check in GPAW calls Libxc through a wrapper of our own for LAK and HLE17, and makes some of its PAW files afresh.", "caveats": ["HLE17's authors scaled its exchange and correlation empirically, partly to match semiconductors' measured band gaps, and this crystal may have been among those used."]}, "values": {"band_gap_in_HLE17_in_eV": 0.39, "excess_of_the_least_direct_gap_over_the_band_gap_in_HLE17_in_eV": 0}, "structure": {"cell": {"a": 14.619, "c": 4.547}, "sites": [["Cs", "4f", 0.1114, 0.1114, 0], ["Ag", "4g", 0.1802, 0.8198, 0], ["Ag", "8i", 0.0143, 0.3977, 0], ["Ag", "8i", 0.211, 0.415, 0], ["Te", "4f", 0.3998, 0.3998, 0], ["Te", "8i", 0.1765, 0.6146, 0]], "relaxed_in": "r²SCAN+rVV10", "starting_structure": "a measured one from the Crystallography Open Database"}, "notes_on_the_results": {"notes": ["Band gap in HLE17, by VASP, on the structure that r²SCAN+rVV10 gave: 0.39 eV, direct, at Γ.", "Band gap in r²SCAN+rVV10 itself, by our DFT code in the ground state: 0.17 eV, direct, at Γ."]}, "run_times": {"this_calculation": ["VASP, HLE17 ground state and band-edge search (36 atoms, 20 k-points): 69 min on 16 vCPUs (AMD EPYC)."]}}